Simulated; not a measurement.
{"material": "amorphous Al₆₃Mg₂₇Hf₅Si₅ oxynitride with 29% N", "family": "amorphous high-κ oxides", "design": {"base": "Al", "second": "Hf", "second_percent": 5, "third": "Si", "third_percent": 5, "fourth": "Mg", "fourth_percent": 27, "nitrogen": 29}, "nominal_atomic_percent": {"Al": 28.18, "Hf": 2.24, "Mg": 12.08, "N": 16.03, "O": 39.24, "Si": 2.24}, "method": "One cell of this glass, which learned potentials quenched from the melt and DFT then relaxed. One cell's values scatter about the glass's. Springs kept the hot anions from pairing. So fast a quench leaves more disorder than a real glass has, and the composition may really crystallise or unmix. VASP then calculated the cells in r²SCAN+rVV10 at one k-point, without spin. A cell counts as relaxed if no force is over 0.15 eV/Å. A learned potential proposes how the ions follow a strain or a field, and directions in which it slides are pinned. That can leave one cell's modulus a fifth too high. The moduli are Voigt's averages, an upper bound. Neighbours are counted within 1.32 times the cation's usual distance to its three nearest anions, and their means are over the cations. The mean bond length averages each kind of bond's median. The formation energy is from the elements' crystals and molecules, whose runs had their own cutoff and k-meshes, with no correction. The electrons' responses are plain r²SCAN's. The spectrum is of independent electrons on a finer mesh, with the empty bands raised by HSE06's shift. Tauc's line is fitted where α is 30,000 to 200,000 per cm, and no gap is given where it ends well below the cells' lowest transitions. The index is at 633 nm, from ε∞ in a finite field, with that spectrum's dispersion.", "check_against_measurements": {"summary": "Against measurements on dense films and bulk glasses of oxides and oxynitrides, this method's mean error, and its root-mean-square error in a change, were: density 1% low and 5% (45 cases); Young's modulus 18% low and 21% (29 cases); index 1% high and 3% (34 cases); dielectric constant κ 3% low and 37% (76 cases); Tauc gap 13% low and 23% (31 cases, and 1 with no value). Over amorphous materials of all sorts, they were 1% high and 2% for 50 bond lengths, and 1% high and 13% for 53 coordination numbers. No formation energy or thermal conductivity was compared.", "properties": {"density": {"bar": "met", "least_change_taken_as_resolved": "12%"}, "Young's modulus": {"bar": "missed, with an error in a change of 21% (23% among films), against a bar of 11% and 64% for predicting no change", "least_change_taken_as_resolved": "26%"}, "refractive index": {"bar": "missed, with an error in a change of 4.1% among films, against a bar of 3.5% and 19% for predicting no change", "least_change_taken_as_resolved": "7%"}, "dielectric constant κ": {"bar": "missed, with an error in a change of 37% (45% among films), against a bar of 15% and 90% for predicting no change", "least_change_taken_as_resolved": "57%"}, "Tauc gap": {"bar": "missed, with an error in a change of 23%, against a bar of 9% and 39% for predicting no change", "least_change_taken_as_resolved": "26%"}, "mean bond length": {"bar": "missed, with an error in a change of 2.7% among films, against a bar of 2% and 22% for predicting no change", "least_change_taken_as_resolved": "4%"}, "mean coordination number": {"bar": "missed, with an error in a change of 13% (15% among films), against a bar of 10% and 69% for predicting no change", "least_change_taken_as_resolved": "17%"}}}, "atoms_in_the_cell": {"Al": 28, "Hf": 2, "Mg": 12, "N": 16, "O": 38, "Si": 2}, "density_g_per_cm3": 3.431, "youngs_modulus_gpa": 165.683, "mean_coordination": 4.409, "mean_bond_length_angstrom": 1.906, "formation_energy_ev_per_atom": -2.576, "static_dielectric_constant": 9.394, "refractive_index": 1.818, "tauc_gap_ev": 4.489, "bulk_modulus_gpa": 127.877, "shear_modulus_gpa": 64.515, "electronic_dielectric_constant": 3.223, "hse06_gap_between_levels_at_gamma_ev": 4.105, "failures": [], "structure_from_the_learned_potential": {"cubic_cell_side_angstrom": 10.353, "positions_angstrom": {"Al": [[2.449, 8.491, 4.093], [9.331, 1.42, 1.957], [4.452, 9.207, 0.381], [3.179, 6.268, 0.849], [7.414, 3.105, 0.338], [8.07, 9.189, 6.399], [4.464, 9.645, 2.86], [5.089, 7.146, 8.609], [4.679, 4.928, 5.998], [2.417, 0.46, 6.125], [7.547, 8.79, 1.613], [5.378, 1.516, 10.008], [0.265, 7.076, 2.096], [1.722, 5.898, 4.848], [5.12, 1.94, 4.982], [5.08, 10.059, 7.573], [2.686, 7.956, 7.329], [7.894, 5.856, 8.721], [0.839, 0.068, 8.651], [8.27, 3.194, 4.326], [9.294, 8.383, 9.552], [1.471, 10.254, 0.816], [7.271, 6.107, 5.399], [7.961, 5.691, 2.522], [6.518, 1.015, 2.639], [9.772, 1.25, 6.251], [4.134, 2.549, 7.594], [3.11, 4.277, 3.257]], "Hf": [[7.161, 3.339, 7.402], [0.7, 5.533, 9.53]], "Mg": [[2.478, 2.951, 0.159], [2.468, 1.337, 2.998], [0.26, 8.63, 6.381], [7.895, 0.345, 8.878], [5.938, 6.183, 0.703], [1.436, 3.626, 6.387], [9.449, 4.629, 6.58], [5.319, 7.979, 5.492], [10.166, 2.61, 9.386], [9.79, 9.501, 3.422], [5.607, 3.598, 2.501], [0.45, 4.097, 2.258]], "N": [[9.428, 9.983, 5.413], [4.299, 7.442, 10.334], [4.5, 8.35, 7.3], [5.537, 5.994, 4.795], [8.64, 2.728, 6.077], [4.678, 5.563, 7.756], [1.759, 9.576, 7.346], [6.057, 2.077, 1.211], [6.703, 7.097, 2.404], [4.192, 8.035, 3.66], [1.994, 6.422, 8.113], [3.18, 10.074, 1.528], [4.333, 5.438, 2.223], [5.419, 3.249, 6.362], [7.704, 5.367, 6.993], [4.124, 1.003, 6.574]], "O": [[1.46, 1.228, 9.884], [0.632, 3.877, 0.28], [7.955, 9.276, 10.244], [0.435, 4.994, 5.43], [1.161, 1.74, 6.033], [7.097, 4.537, 1.464], [5.329, 0.427, 3.891], [9.228, 8.221, 1.924], [6.759, 1.951, 8.939], [9.622, 5.646, 2.09], [7.783, 4.182, 9.305], [8.05, 5.002, 4.193], [9.436, 2.781, 3.063], [2.543, 10.227, 4.427], [6.73, 2.439, 3.857], [9.34, 6.603, 9.513], [9.736, 1.002, 8.114], [2.222, 3.089, 2.185], [4.111, 2.806, 3.77], [2.975, 4.903, 9.986], [6.833, 10.137, 7.218], [5.816, 9.579, 1.64], [0.473, 9.257, 9.985], [1.736, 5.509, 3.138], [1.999, 7.537, 5.578], [0.492, 0.523, 2.169], [1.45, 6.754, 0.794], [5.012, 10.232, 9.391], [2.807, 3.725, 7.661], [8.105, 0.19, 2.514], [7.315, 7.879, 5.53], [4.085, 2.427, 9.356], [9.139, 8.6, 7.77], [6.669, 6.869, 9.351], [8.846, 2.026, 0.396], [3.069, 4.764, 5.154], [0.144, 4.118, 8.102], [0.956, 8.146, 3.315]], "Si": [[5.176, 6.64, 3.229], [3.174, 5.205, 8.338]]}}, "structure_relaxed_by_dft": {"cubic_cell_side_angstrom": 10.352, "positions_angstrom": {"Al": [[2.447, 8.487, 4.098], [9.328, 1.412, 1.956], [4.455, 9.204, 0.382], [3.181, 6.272, 0.855], [7.415, 3.105, 0.342], [8.078, 9.195, 6.391], [4.457, 9.652, 2.862], [5.102, 7.154, 8.615], [4.674, 4.932, 6.011], [2.422, 0.467, 6.121], [7.541, 8.79, 1.609], [5.374, 1.512, 10.01], [0.263, 7.079, 2.094], [1.724, 5.901, 4.843], [5.129, 1.938, 4.98], [5.084, 10.061, 7.569], [2.691, 7.954, 7.33], [7.894, 5.847, 8.733], [0.831, 0.071, 8.645], [8.267, 3.197, 4.315], [9.29, 8.377, 9.554], [1.469, 10.255, 0.811], [7.264, 6.109, 5.398], [7.961, 5.698, 2.515], [6.512, 1.01, 2.632], [9.776, 1.254, 6.239], [4.141, 2.55, 7.604], [3.11, 4.268, 3.264]], "Hf": [[7.163, 3.335, 7.398], [0.709, 5.531, 9.534]], "Mg": [[2.472, 2.949, 0.168], [2.433, 1.322, 3.002], [0.263, 8.624, 6.379], [7.896, 0.346, 8.877], [5.932, 6.181, 0.706], [1.43, 3.642, 6.407], [9.447, 4.628, 6.586], [5.322, 7.992, 5.483], [10.162, 2.613, 9.385], [9.78, 9.495, 3.425], [5.603, 3.596, 2.499], [0.447, 4.098, 2.257]], "N": [[9.435, 9.987, 5.406], [4.298, 7.439, 10.33], [4.508, 8.347, 7.298], [5.529, 6.002, 4.804], [8.637, 2.73, 6.069], [4.699, 5.561, 7.777], [1.766, 9.58, 7.346], [6.062, 2.079, 1.206], [6.701, 7.101, 2.406], [4.181, 8.032, 3.648], [1.998, 6.419, 8.115], [3.18, 10.074, 1.52], [4.333, 5.431, 2.223], [5.423, 3.251, 6.362], [7.695, 5.371, 6.999], [4.132, 1.006, 6.569]], "O": [[1.451, 1.231, 9.882], [0.632, 3.872, 0.283], [7.947, 9.274, 10.24], [0.43, 5.015, 5.439], [1.169, 1.752, 6.02], [7.097, 4.538, 1.462], [5.336, 0.422, 3.894], [9.227, 8.221, 1.916], [6.748, 1.954, 8.927], [9.623, 5.648, 2.086], [7.793, 4.172, 9.305], [8.035, 5.003, 4.187], [9.435, 2.779, 3.057], [2.544, 10.222, 4.424], [6.729, 2.44, 3.851], [9.347, 6.596, 9.505], [9.736, 1.012, 8.105], [2.211, 3.08, 2.2], [4.116, 2.808, 3.772], [2.963, 4.902, 9.994], [6.838, 10.138, 7.214], [5.812, 9.579, 1.644], [0.466, 9.259, 9.98], [1.735, 5.5, 3.136], [2.016, 7.533, 5.581], [0.492, 0.518, 2.169], [1.45, 6.758, 0.797], [5.019, 10.228, 9.391], [2.825, 3.735, 7.657], [8.101, 0.187, 2.512], [7.331, 7.876, 5.523], [4.075, 2.426, 9.367], [9.138, 8.605, 7.773], [6.676, 6.862, 9.366], [8.845, 2.018, 0.393], [3.072, 4.767, 5.154], [0.16, 4.111, 8.098], [0.945, 8.134, 3.332]], "Si": [[5.175, 6.637, 3.232], [3.188, 5.213, 8.347]]}}, "run_times": ["melt and quench on the learned potential PET-MAD-S 1.6 (with VASP's single points, to correct its pressure), 6 runs (96 to 101 atoms): 5,374 to 10,813 s each on 4 vCPUs (AMD EPYC).", "r²SCAN+rVV10 relaxation in VASP, 6 runs (96 to 101 atoms): 194 to 459 s each on 16 vCPUs (AMD EPYC, Intel Xeon).", "r²SCAN response to a field in VASP, 4 runs (98 to 101 atoms): 695 to 4,476 s each on 16 vCPUs (AMD EPYC).", "r²SCAN+rVV10 force constants in VASP, 4 runs (98 to 101 atoms): 420 to 721 s each on 16 vCPUs (AMD EPYC).", "r²SCAN+rVV10 elastic constants in VASP, 5 runs (96 to 101 atoms): 513 to 756 s each on 16 vCPUs (AMD EPYC, Intel Xeon).", "HSE06 levels in VASP, 4 runs (98 to 101 atoms): 77 to 143 s each on 16 vCPUs (AMD EPYC, Intel Xeon).", "r²SCAN optical spectrum in VASP, 4 runs (98 to 101 atoms): 317 to 679 s each on 16 vCPUs (AMD EPYC).", "r²SCAN+rVV10 elastic constants in VASP, with no result: 838 s on 16 vCPUs (AMD EPYC)."]}